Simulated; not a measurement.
{"formula": "Ta3Nb6Rh", "space_group": "P2_1/m", "property": "relaxed structure and formation energy", "method": {"name": "r²SCAN", "program": "dft", "known_error": "On alloys and other crystals with few anions or none in our tests, it missed measured formation enthalpies by 0.05 eV per atom and volumes by 1.5% on average. Its competing phases and elements may have used any of our builds. Put on one zero, their energies agreed within 0.13 meV per atom in nine of ten, but about one magnetic run in fifty ended in another state."}, "notes": ["A learned potential took the relaxation's first steps, and DFT finished it. No distortion of lower symmetry was looked for, except any that an order of spins or orbitals brings, so the crystal may be unstable against one.", "The values with spin–orbit coupling rest on a further run, with no atom moved. All the others leave it out.", "The hull is built from a list of measured and predicted phases of these elements, in the same method. Most of those were relaxed by a learned potential and then loosely by DFT, which in a few left the potential's cell as it was.", "In our tests the cohesive energies of 22 transition metals missed by 0.4 eV per atom on average, and a compound carries its elements' errors in proportion.", "The states at the Fermi level are averaged over about 0.1 eV.", "A label such as Ta1 counts that element's sites, in the structure's order.", "The formation energy is relative to bcc Ta, bcc Nb and fcc Rh.", "Our list of phases has no other structure of this formula, so none was compared."], "values": {"formation_energy_eV_per_atom": -0.124, "energy_above_hull_meV_per_atom": 37, "cohesive_energy_eV_per_atom": 6.91, "band_gap_eV": 0.0, "states_at_fermi_level_per_eV_per_atom": 0.92, "unenhanced_sommerfeld_coefficient_mJ_per_K2_per_mol_of_atoms": 2.17, "density_g_per_cm3": 11.39, "volume_Å3_per_atom": 17.54, "magnetic_order": "none", "formation_energy_with_spin_orbit_eV_per_atom": -0.126, "band_gap_with_spin_orbit_eV": 0.0, "states_at_fermi_level_with_spin_orbit_per_eV_per_atom": 0.94, "dimensions_of_bonding": 3, "is_polar": false, "nearest_neighbours_Å": {"Nb–Rh": 2.75, "Ta–Nb": 2.77, "Nb–Nb": 2.82}, "neighbours": {"Ta1": "9 Nb (8 at 2.77 to 2.88 and 1 at 3.30 Å), 4 Ta at 3.27 Å and 1 Rh at 3.28 Å", "Ta2": "11 Nb (8 at 2.82 to 2.89 and 3 at 3.25 to 3.30 Å) and 3 Ta (2 at 3.25 and 1 at 3.29 Å)", "Ta3": "8 Nb at 2.81 to 2.88 Å, 5 Ta (2 at 3.25, 2 at 3.27 and 1 at 3.29 Å) and 1 Rh at 3.27 Å", "Nb1": "5 Ta at 2.77 to 2.89 Å, 1 Rh at 2.81 Å and 8 Nb (2 at 2.86 and 6 at 3.26 to 3.32 Å)", "Nb2 and Nb5": "3 Rh at 2.75 to 2.83 Å, 4 Ta at 2.81 to 2.88 Å and 7 Nb (1 at 2.82 to 2.83 and 6 at 3.19 to 3.32 Å)", "Nb3": "1 Rh at 2.78 Å, 9 Nb (3 at 2.82 to 2.83 and 6 at 3.28 to 3.30 Å) and 4 Ta (1 at 2.83, 2 at 2.84 and 1 at 2.87 Å)", "Nb4": "8 Nb at 2.82 to 2.86 Å, 4 Ta (1 at 3.25 and 3 at 3.30 Å) and 2 Rh at 3.27 Å", "Nb6": "7 Ta at 2.78 to 2.87 Å and 7 Nb (1 at 2.84 and 6 at 3.28 to 3.31 Å)", "Rh": "10 Nb (8 at 2.75 to 2.83 and 2 at 3.27 Å), 2 Ta at 3.27 and 3.28 Å and 2 Rh at 3.28 Å"}, "lowest_mixture_of_other_formulas": [{"formula": "Ta4Nb4Rh", "space_group": "I4/mmm", "share_of_atoms": 0.675, "formation_energy_eV_per_atom": -0.186, "structure_is_from": "Alexandria"}, {"formula": "Nb15Rh", "space_group": "Pm-3m", "share_of_atoms": 0.229, "formation_energy_eV_per_atom": -0.09, "structure_is_by_analogy": true}, {"formula": "Nb8Rh", "space_group": "I4/mmm", "share_of_atoms": 0.096, "formation_energy_eV_per_atom": -0.157, "structure_is_from": "OQMD"}], "energy_above_that_mixture_meV_per_atom": 37}, "structure": {"cell": {"a": 8.043, "b": 4.655, "c": 9.736, "beta": 105.72}, "sites": [["Ta", "2e", 0.0502, 0.25, 0.4005], ["Ta", "2e", 0.2498, 0.25, 0.0045], ["Ta", "2e", 0.8508, 0.25, 0.7993], ["Nb", "2e", 0.1514, 0.25, 0.6959], ["Nb", "2e", 0.3542, 0.25, 0.3072], ["Nb", "2e", 0.55, 0.25, 0.8979], ["Nb", "2e", 0.6475, 0.25, 0.1991], ["Nb", "2e", 0.7439, 0.25, 0.4996], ["Nb", "2e", 0.9509, 0.25, 0.1036], ["Rh", "2e", 0.451, 0.25, 0.6009]], "relaxed_in": "r²SCAN", "before_relaxation": {"source": "a calculated one from the Alexandria database", "space_group": "P2_1/m", "cell": {"a": 8.096, "b": 4.677, "c": 9.794, "beta": 105.71}, "sites": [["Ta", "2e", 0.0503, 0.25, 0.4002], ["Ta", "2e", 0.25, 0.25, 0.0036], ["Ta", "2e", 0.8503, 0.25, 0.7995], ["Nb", "2e", 0.1508, 0.25, 0.696], ["Nb", "2e", 0.3535, 0.25, 0.3061], ["Nb", "2e", 0.5501, 0.25, 0.8987], ["Nb", "2e", 0.6479, 0.25, 0.1998], ["Nb", "2e", 0.7444, 0.25, 0.5001], ["Nb", "2e", 0.9511, 0.25, 0.1034], ["Rh", "2e", 0.4506, 0.25, 0.6013]]}}, "notes_on_the_results": {"notes": ["No lower state came from starting with parallel or opposed spins."]}, "run_times": {"relaxation_and_ground_state": ["The learned potential PET-MAD, first guess at the structure, which DFT may not use (20 atoms): 10 s on 4 vCPUs (AMD EPYC).", "r²SCAN single point (20 atoms, 32 k-points, spin-polarised): 22 s on 4 vCPUs (AMD EPYC).", "r²SCAN single point, 23 runs (20 atoms): from 11 s (96 k-points, light settings) to 58 s (96 k-points, spin-polarised, light settings) on 16 vCPUs, summing to 12 min.", "r²SCAN relaxation (20 atoms, 120 k-points, 6 steps): 26 s on 16 vCPUs (Intel Xeon).", "r²SCAN single point with band energies (20 atoms, 140 k-points, bands at 193 k-points): 73 s on 16 vCPUs (Intel Xeon).", "r²SCAN single point with density of states (20 atoms, 48 k-points, 384-point k-mesh for the density of states): 25 s on 16 vCPUs (Intel Xeon).", "r²SCAN+SOC single point with density of states (20 atoms, 48 k-points, 384-point k-mesh for the density of states): 64 s on 16 vCPUs (AMD EPYC).", "Together these used 4.1 vCPU-hours."]}}